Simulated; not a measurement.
{"formula": "PaHI6", "space_group": "C2/m", "property": "band gap", "method": {"name": "HSE06, without phonons or spin–orbit coupling, but for the values that name the coupling", "program": "dft", "known_error": "In our three tests on gaps that end in an empty f level, HSE06 without spin–orbit coupling lay 0 to 1.1 eV above the measured optical gap."}, "notes": ["The change that spin–orbit coupling makes to the gap is from HSE06 made self-consistent with it.", "Coordinates of k are in the reciprocal axes of the conventional cell.", "The remaining notes are on the crystal's structure and ground state.", "Few compounds of Pa have been made, so a missing competing phase is likelier than usual."], "values": {"band_gap_eV": 2.17, "gap_type": "indirect", "valence_top_at": "zone-boundary point k = (0, 1, 0)", "conduction_bottom_at": "zone-boundary point k = (0, 1, 0.5)", "least_direct_gap_eV": 2.29, "least_direct_gap_at": "zone-boundary point k = (0, 1, 0)", "band_gap_with_spin_orbit_eV": 2.04, "least_direct_gap_with_spin_orbit_eV": 2.08}, "structure": {"cell": {"a": 7.428, "b": 12.627, "c": 7.402, "beta": 112.91}, "sites": [["Pa", "2a", 0, 0, 0], ["H", "2c", 0, 0, 0.5], ["I", "4i", 0.2306, 0, 0.7363], ["I", "8j", 0.2534, 0.1619, 0.2471]], "relaxed_in": "r²SCAN+rVV10", "starting_structure": "a calculated one from the Alexandria database"}, "ground_state": {"method": "r²SCAN+rVV10", "program": "dft", "energy_above_hull_meV_per_atom": 17, "band_gap_eV": 1.28, "band_gap_with_spin_orbit_eV": 1.12, "magnetic_order": "none"}, "run_times": {"this_property": ["HSE06 single point with band energies, 2 runs (8 atoms): 53 s (18 k-points, bands at 2 k-points) and 1.9 min (60 k-points, bands at 5 k-points) on 16 vCPUs.", "HSE06+SOC single point with band energies (8 atoms, 18 k-points, bands at 2 k-points): 9.2 min on 16 vCPUs (Intel Xeon).", "Together these used 3.2 vCPU-hours."]}}